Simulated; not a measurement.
{"formula": "Rb2PbCeO4", "space_group": "P2/m", "property": "effective masses", "method": {"name": "r²SCAN without spin–orbit coupling or phonons, as the bare bands' conductivity masses, averaged over each edge's carriers at 300 K", "program": "The DFT code and BoltzTraP2 26.3.1"}, "notes": ["A carrier's mass is the harmonic mean over directions.", "The distance to the next band is the least at one k-point, among the states within 0.1 eV of the edge.", "A density-of-states mass gives the effective density of states at 300 K, and can lie under the conductivity mass where a band isn't parabolic.", "Spin–orbit coupling on its heavy atoms can change the masses markedly.", "Values are capped at 50 mₑ. A heavier mass is only rough, and the interpolation's noise can make it far too light.", "Coordinates of k are in the reciprocal axes of the conventional cell.", "The remaining notes are on the crystal's structure and ground state.", "The gap in r²SCAN is typically 20 to 30% too narrow, by our tests."], "caution": "Some of these results are doubtful; see the notes after them.", "structure": {"cell": {"a": 6.38, "b": 3.656, "c": 6.831, "beta": 108.15}, "sites": [["Rb", "1a", 0, 0, 0], ["Rb", "1e", 0.5, 0.5, 0], ["Pb", "1f", 0, 0.5, 0.5], ["Ce", "1g", 0.5, 0, 0.5], ["O", "2m", 0.2731, 0, 0.6851], ["O", "2n", 0.2983, 0.5, 0.3163]], "relaxed_in": "r²SCAN", "starting_structure": "a calculated one from the Alexandria database"}, "values": {"electron_mass_mₑ": 17, "electron_masses_by_direction_mₑ": {"along b": 8.9, "along a": 22, "normal to the ab plane": "over 50"}, "electron_density_of_states_mass_mₑ": 9.9, "effective_density_of_conduction_states_at_300_K_per_cm3": 7.8e+20, "conduction_bottom_at": "zone-boundary point k = (0, 0, 0.5)", "distance_to_the_next_conduction_band_eV": 0.14, "hole_mass_mₑ": 1.2, "hole_masses_by_direction_mₑ": {"at 2° from a": 0.56, "along b": 1.6, "at 2° from the normal to the ab plane": 4.9}, "hole_density_of_states_mass_mₑ": 1.5, "effective_density_of_valence_states_at_300_K_per_cm3": 4.5e+19, "valence_top_at": "zone-boundary point k = (0, 0.5, 0.5)", "distance_to_the_next_valence_band_eV": 1.04}, "ground_state": {"method": "r²SCAN", "program": "dft", "energy_above_hull_meV_per_atom": 78, "magnetic_order": "none"}, "notes_on_the_results": {"notes": ["Electrons, whose edge lies at the zone-boundary point k = (0, 0, 0.5): 8.92 mₑ along b, 22.1 along a and 54 normal to the ab plane, with a harmonic mean of 17.1. Their density-of-states mass, with all bands and valleys, is 9.92 mₑ. At the edge's own wavevector, the next band lies 0.22 eV higher. Among the states within 0.1 eV of the edge, that vertical distance falls to about 0.14 eV.", "The gap of these bands, 1.52 eV, is well under HSE06's with spin–orbit coupling, 2.62, so their edges may be other states than the real ones, or have other shapes.", "The conduction band may be cerium's 4f, which r²SCAN misplaces."], "on_the_method": {"known_error": "We have no test on bands as narrow as its electrons', whose masses depend strongly on the functional, and whose real carriers often hop as small polarons."}}, "run_times": {"this_property": ["r²SCAN single point with band energies (8 atoms, 60 k-points, bands at 100 k-points): 9 s on 4 vCPUs (Intel Xeon).", "r²SCAN single point with band energies, 4 runs (8 atoms, 60 k-points): from 7 s (bands at 260 k-points) to 17 s (bands at 320 k-points) on 16 vCPUs (Intel Xeon), summing to 51 s.", "BoltzTraP2, band interpolation and Boltzmann transport (8 atoms, 5 bands, 617 irreducible k-points): 7 s on 4 vCPUs (AMD EPYC).", "Together these used 15 vCPU-minutes."]}}